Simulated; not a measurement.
{"formula": "K2Se", "space_group": "Fm-3m", "property": "effective masses", "method": {"name": "r²SCAN+rVV10 without spin–orbit coupling or phonons, as the bare bands' conductivity masses, averaged over each edge's carriers at 300 K", "program": "The DFT code and BoltzTraP2 26.3.1", "known_error": "We have no test on bands as narrow as its holes', whose masses depend strongly on the functional, and whose real carriers often hop as small polarons, while in our tests the electrons' masses of 12 semiconductors were 8% off HSE06's."}, "notes": ["The distance to the next band is the least at one k-point, among the states within 0.1 eV of the edge.", "Spin–orbit coupling splits a degenerate valence top, and in our tests on nine cubic crystals made the holes' density-of-states mass 1.8 times lighter.", "The remaining notes are on the crystal's structure and ground state.", "The gap in r²SCAN+rVV10 is typically 20 to 30% too narrow, by our tests."], "structure": {"cell": {"a": 7.628}, "sites": [["K", "8c", 0.25, 0.25, 0.25], ["Se", "4a", 0, 0, 0]], "relaxed_in": "r²SCAN+rVV10", "starting_structure": "a measured one from the Crystallography Open Database"}, "values": {"electron_mass_mₑ": 0.34, "electron_density_of_states_mass_mₑ": 0.34, "effective_density_of_conduction_states_at_300_K_per_cm3": 4.9e+18, "conduction_bottom_at": "Γ", "distance_to_the_next_conduction_band_eV": 3.17, "hole_mass_mₑ": 18, "hole_density_of_states_mass_mₑ": 39, "effective_density_of_valence_states_at_300_K_per_cm3": 6.2e+21, "valence_top_at": "X", "distance_to_the_next_valence_band_eV": 0.0}, "ground_state": {"method": "r²SCAN+rVV10", "program": "dft", "energy_above_hull_meV_per_atom": 0, "magnetic_order": "none"}, "notes_on_the_results": {"notes": ["Two bands meet at the valence top."]}, "run_times": {"this_property": ["r²SCAN+rVV10 single point with band energies, 6 runs (3 atoms, 5×5×5 k-mesh): from 5 s (bands at 29 k-points) to 11 s (bands at 320 k-points) on 4 vCPUs (AMD EPYC), summing to 38 s.", "BoltzTraP2, band interpolation and Boltzmann transport (3 atoms, 4 bands, 223 irreducible k-points): 14 s on 4 vCPUs (AMD EPYC).", "Together these used 3.5 vCPU-minutes."]}}